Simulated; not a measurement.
{"formula": "La6FeGe2", "space_group": "P-62m", "property": "magnetic ground state among collinear orders", "method": {"name": "r²SCAN", "program": "dft", "known_error": "On metals of V to Ni other than oxides and halides in our tests, it told rightly whether a magnet has a net moment or is an antiferromagnet in 82 of 96, made strong magnets' net moments 14% too large on average, and gave moments to 13 of 22 that have no magnetic order. Its competing phases and elements may have used any of our builds. Put on one zero, their energies agreed within 0.13 meV per atom in nine of ten, but about one magnetic run in fifty ended in another state."}, "notes": ["The moments are spins alone, and a site's is that within a sphere whose radius is about 0.4 of its atom's shortest bond.", "A label such as La1 counts that element's sites, in the structure's order.", "r²SCAN puts the magnetic metals Cr, Fe and Co too low in energy beside many of their compounds, so one that has been made can seem unstable, most of all where that element is among its competing phases.", "Plain r²SCAN's moments in the antiferromagnetic metals that we tested were about right where the measured ones are large, but 1 to 2 μB too high where those are about 2 μB or less. Plain r²SCAN also gives moments, small or large, to many metals that have no magnetic order."], "caution": "Some of these results are doubtful; see the notes after them.", "structure": {"cell": {"a": 8.059, "c": 4.614}, "sites": [["La", "3f", 0.4322, 0, 0], ["La", "3g", 0.7702, 0, 0.5], ["Fe", "1a", 0, 0, 0], ["Ge", "2d", "1/3", "2/3", 0.5]], "relaxed_in": "r²SCAN", "starting_structure": "a calculated one from the Alexandria database"}, "values": {"magnetic_order": "antiferromagnetic", "kind_of_order_is_decided_in_this_method": true, "net_moment_μB_per_formula_unit": 0.0, "site_moments_μB": {"La1": [0.16, -0.16, 0.1, -0.1], "Fe": [2.7, -2.7]}, "list_of_orders": [{"order": "the ground state's order (spins opposed in all of the Fe–Fe pairs at 4.56 Å and 2/3 at 8.11 Å)", "energy_meV_per_magnetic_atom": -169}, {"order": "spins opposed in all of the Fe–Fe pairs at 4.56 Å and none at 8.11 Å", "energy_meV_per_magnetic_atom": -141}, {"order": "spins opposed in none of the Fe–Fe pairs at 4.56 Å and 2/3 at 8.11 Å", "energy_meV_per_magnetic_atom": -21}, {"order": "parallel spins", "energy_meV_per_magnetic_atom": 0}]}, "ground_state": {"method": "r²SCAN", "program": "dft", "energy_above_hull_meV_per_atom": 51}, "notes_on_the_results": {"notes": ["By their coarse meshes of k-points, the list's energies can be several meV off.", "Spins are opposed in all of the Fe–Fe pairs at 4.61 Å. The spins form alternating (101) layers, 3.8 Å apart.", "This is the lowest state found from five collinear starts. The list's distances and energies, per Fe, are from rougher runs with fewer k-points, on the structure relaxed from parallel spins. With the two compared states relaxed and with the full k-points, this state lies 190 meV per Fe below the state whose large Fe spins are parallel. The list leaves out the state without moments, which lies at +474.", "In its magnetic order, a distortion shifts atoms by up to 0.02 Å, which is averaged out in the structure that is given."]}}